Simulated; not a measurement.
{"formula": "HfTiO4", "space_group": "P2/c", "property": "large polarons", "method": {"name": "r²SCAN, by Fröhlich's model and Feynman's solution of it, from the band masses, the Born charges and the vibrations at Γ", "program": "dft", "known_error": "In our tests on six simple semiconductors and halides, the electrons' coupling lay within 20% of the value that follows from measurements in five (listed by Devreese, arXiv:cond-mat/0004497) and was half of it in CuCl (whose measured phonon we took from memory), and holes, edges of d or f bands and compounds of Pb, Bi or Po weren't tested."}, "notes": ["Spin–orbit coupling is left out. Where an edge is made of the levels of Hf, other than s levels, it can change that carrier's mass severalfold, and the other values change with the mass.", "Masses are in electron masses, at the polar phonons' energy from each band edge, and α is the Fröhlich coupling. The model leaves out short-range forces, which can trap a carrier whatever its α.", "Here k is in the reciprocal vectors of the cell that is given.", "The remaining notes are on the crystal's structure and ground state.", "In a wide-gap oxide of Ti, V, Nb, Ta, Mo or W, the gap in r²SCAN is typically 0 to 15% below the measured edge of absorption, by our tests."], "structure": {"cell": {"a": 4.884, "b": 5.163, "c": 5.021, "beta": 97}, "sites": [["Hf", "2e", 0, 0.2369, 0.25], ["Ti", "2f", 0.5, 0.6971, 0.25], ["O", "4g", 0.2377, 0.0764, 0.5902], ["O", "4g", 0.2544, 0.4355, 0.9944]], "relaxed_in": "r²SCAN", "starting_structure": "a calculated one from the Alexandria database"}, "values": {"electron_frohlich_coupling": 3.74, "electron_polaron_binding_meV": 303, "electron_polaron_mass_m_e": null, "hole_frohlich_coupling": 3.0, "hole_polaron_binding_meV": 240, "hole_polaron_mass_m_e": 4.9, "mean_longitudinal_polar_phonon_meV": 77}, "ground_state": {"method": "r²SCAN", "program": "dft", "energy_above_hull_meV_per_atom": 17, "magnetic_order": "none"}, "notes_on_the_results": {"notes": ["ε∞ is 5.46 and ε₀ is 28.3, and 1/ε∞ − 1/ε₀, as a mean over directions, is 0.146. The longitudinal polar modes that screen most lie between 35 and 101 meV.", "Electrons, at a point near k = (0.39, 0.5, 0.36): the conductivity mass is 3.7, and α uses ⟨√m⟩² = 3.5. Summed over the polar modes, α is 3.74, and with a mean phonon of 77 meV the length √(ħ/2mω) is 3.7 Å. The polaron is bound by 303 meV, and its mass is 9.8. With the band's anisotropy, the coupling adds to the polaron's mass, to first order, as α = 4.34 would in a round band. By direction and band, the masses run from about 1.7 to 10 or more, so one mass stands for them only roughly. So heavy a carrier, with so short a length, may really be a small polaron, which this model doesn't describe. The band is no ellipsoid, and by a rough estimate its warping could change the polaron's mass by over a fifth. So the polaron's mass counts as no value.", "Holes, at Γ: the conductivity mass is 2.5, and α uses ⟨√m⟩² = 2.3, over 2 bands. Summed over the polar modes, α is 3.00, and with a mean phonon of 77 meV the length √(ħ/2mω) is 4.7 Å. The polaron is bound by 240 meV, and its mass is 4.9. The bands' mixing, which is left out, would make the polaron heavier. By direction and band, the masses run from about 0.59 to 6.9 or more, so one mass stands for them only roughly. So heavy a carrier, with so short a length, may really be a small polaron, which this model doesn't describe. Another valley at the zone-boundary point k = (0.5, 0, 0), 0.15 eV further from the gap, is left out.", "Each band within 0.12 eV of an edge is calculated out to 0.4 Å⁻¹ from it, and interpolated smoothly between the calculated directions. The conductivity mass is from the carriers' mean squared speed in those bands, by Boltzmann's weights. Their kT is set to two fifths of the phonons' energy, so that a parabolic band's current would be carried at that energy.", "For the coupling and the range of masses, a band is taken as a parabola in each direction, which understates α and the polaron's mass where it flattens further out. Where it doesn't reach the phonons' energy, the parabola is fitted where it comes nearest to that, and is rough. In the coupling, a split-off band counts by its Boltzmann factor at 300 K, or is left out if it's over 0.04 eV away and flat in some direction. A polaron's mass is the conductivity mass times the factor that Feynman's whole solution gives for the ellipsoid that best fits its band."]}, "run_times": {"this_property": ["r²SCAN DFPT Γ-point phonons, permittivity and Born charges with their ground state (12 atoms, 90 k-points, further k-points of its own for the field's response): 23 s on 16 vCPUs (AMD EPYC).", "r²SCAN single point with band energies (12 atoms, 90 k-points, bands at 197 k-points): 7 s on 16 vCPUs (AMD EPYC).", "r²SCAN single point with band energies, 5 runs (12 atoms, 90 k-points): from 7 s (bands at 5 k-points) to 17 s (bands at 105 k-points) on 4 vCPUs (AMD EPYC), summing to 50 s.", "Together these used 11 vCPU-minutes."]}}